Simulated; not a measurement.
{"material": "amorphous Zn₇₅Sn₂₀In₅ oxide", "nominal_atomic_percent": {"In": 2.25, "O": 55.06, "Sn": 8.99, "Zn": 33.71}, "how_its_cells_were_made": "The learned potential PET-MAD-S 1.6 cooled 6 melts of about 99 atoms (starting temperature 3200 to 3600 K) at 71 to 230 K/ps, with its pressure corrected to DFT's, to 45% of their starting temperature, and then to 300 K in a few ps. VASP, in r²SCAN+rVV10 without spin, then relaxed each glass's atoms and volume at 0 K. Springs kept the hot anions from pairing. So fast a quench leaves more disorder than a real glass has, and the composition may really crystallise or unmix.", "cell": "Number 1 of 6. One cell's values scatter about the glass's.", "atoms_in_the_cell": {"In": 2, "O": 55, "Sn": 9, "Zn": 34}, "structure": {"method": "A learned potential's quench, last relaxed in r²SCAN+rVV10 by our DFT code.", "cubic_cell_side_angstrom": 10.725, "positions_angstrom": {"In": [[3.52, 4.9, 3.09], [1.04, 4.05, 0.66]], "O": [[9.96, 5.9, 8.44], [0.46, 2.4, 1.85], [8.79, 8.37, 10.26], [5.42, 8.98, 9.26], [3.59, 8.06, 0.74], [0.11, 0.36, 9.84], [7.64, 0.52, 9.32], [7.5, 3.92, 9.26], [2.14, 2.41, 10.55], [4.69, 5.67, 9.43], [0.88, 0.49, 3.87], [3.73, 1.39, 5.21], [10.4, 5.59, 4.92], [5.75, 1.17, 7.47], [0.25, 10.17, 1.45], [3.47, 0.47, 1.74], [4.62, 9.45, 3.66], [10.07, 7.59, 2.5], [7.07, 7.84, 3.78], [5.4, 1.61, 10.34], [1.13, 0.38, 7.16], [2.02, 5.52, 7.33], [6.43, 9.98, 5.47], [1.73, 5.42, 2.08], [8.31, 5.57, 3.14], [1.85, 8.19, 3.25], [5.03, 4.23, 7.09], [9.16, 0.67, 6.79], [8.46, 3.57, 6.55], [4.9, 7.29, 6.08], [8.68, 10.29, 3.33], [0.64, 7.44, 10.65], [1.94, 5.12, 9.85], [9.0, 3.08, 3.64], [7.03, 6.59, 8.57], [8.35, 1.86, 1.21], [0.02, 8.44, 8.1], [0.83, 2.9, 5.46], [2.62, 5.9, 4.69], [6.33, 9.81, 1.4], [2.78, 7.83, 8.43], [9.75, 4.81, 0.46], [4.52, 6.77, 2.94], [2.95, 9.32, 5.77], [3.01, 10.66, 9.04], [6.54, 4.36, 1.41], [10.56, 2.67, 8.59], [5.64, 4.6, 3.93], [8.13, 8.79, 7.04], [6.24, 1.23, 3.28], [2.96, 2.69, 7.91], [7.39, 5.94, 5.84], [10.25, 8.59, 5.02], [3.9, 3.03, 2.35], [7.07, 6.83, 0.84]], "Sn": [[6.44, 6.15, 2.62], [8.64, 4.63, 4.9], [1.61, 1.46, 8.86], [3.38, 4.57, 8.47], [6.69, 9.82, 3.44], [1.12, 6.7, 8.78], [3.5, 7.84, 4.51], [0.0, 9.43, 3.29], [8.79, 7.55, 8.42]], "Zn": [[5.91, 3.05, 2.65], [6.76, 8.53, 10.63], [7.16, 4.83, 7.54], [4.99, 0.17, 8.99], [2.0, 7.28, 1.32], [9.36, 0.97, 8.75], [6.45, 5.35, 10.29], [3.87, 2.06, 0.58], [1.25, 4.78, 5.79], [0.16, 2.45, 3.73], [8.27, 1.41, 3.18], [8.96, 7.37, 4.13], [6.77, 7.95, 5.89], [9.39, 6.83, 0.82], [10.04, 2.42, 6.63], [10.03, 1.1, 0.78], [4.16, 1.22, 3.37], [1.65, 0.79, 1.94], [5.01, 7.3, 8.27], [9.45, 4.18, 9.26], [5.35, 5.45, 5.63], [10.65, 9.23, 10.38], [10.04, 9.69, 6.57], [8.49, 3.87, 1.62], [2.09, 9.4, 7.5], [3.42, 8.95, 9.88], [6.69, 2.25, 8.94], [6.95, 0.71, 0.47], [0.75, 6.44, 3.54], [7.33, 0.04, 7.04], [4.52, 2.42, 6.64], [4.3, 9.44, 1.73], [1.83, 1.03, 5.51], [4.57, 10.37, 5.66]]}}, "density": {"method": "The volume that VASP's r²SCAN+rVV10 gave after the learned potential's quench.", "known_error": "It was 4% from the measured density (root mean square) in 45 oxide glasses and dense films.", "g_per_cm3": 5.92}, "thermal_conductivity": {"method": "Calculated by the harmonic theory of Allen and Feldman, in r²SCAN+rVV10 without spin, by our plane-wave PAW DFT code. That relaxed the cell's atoms again at its volume, to 0.003 eV/Å, and found its force constants by perturbation theory, at 500 eV and Γ. They were interpolated to 4×4×4 wavevectors, with the long-ranged forces of the Born charges. A mode's diffusivity sums its couplings to the others by the heat flux, and we gave that sum's delta function a Gaussian's standard deviation of 0.94 meV, which is four spacings of the lower half of the modes. The modes have Bose–Einstein statistics, and the structure is frozen at every temperature. Anharmonicity, the long free paths of sound waves, any electrons' heat and a film's interfaces are left out.", "known_error": "It usually reads low, and it failed its check on films. For about 55 bulk oxide glasses at room temperature, it gave a median 0.8 of the measured value, and 0.65 to 1.1 for eight in ten. About a quarter of those were measured as diffusivities, which we multiplied by our own heat capacities. For 19 oxide and nitride films the median was 0.8 too, but that range was 0.5 to 1.6, and it predicted the changes between one laboratory's films no better than assuming none. In–Zn and In–Ga–Zn oxides read 0.45 to 0.75, and no oxide of Hf or Zr could be checked. Other temperatures are nearly unchecked, and the cold values can be much lower still, as Si₃N₄'s was at 100 K.", "at_300_k_w_per_m_k": 0.762, "along_x_y_and_z_at_300_k_w_per_m_k": [0.742, 0.811, 0.734], "by_temperature_w_per_m_k": {"100 K": 0.449, "150 K": 0.579, "200 K": 0.665, "250 K": 0.723, "300 K": 0.762, "400 K": 0.809, "500 K": 0.834, "600 K": 0.849}}, "dielectric_response": {"method": "Perturbation theory in r²SCAN+rVV10 by our DFT code, on a shifted 2×2×2 mesh, with the ions' part from the harmonic modes at Γ. One soft mode can dominate that part in a cell.", "known_error": "These weren't themselves checked against measurements. In 356 oxide cells both constants were a median 2% above those of a method in VASP, whose static constant erred by about 25% against measured oxides. That one was 1.6 to 1.8 times too high for five of nine films with much La or Zr, and only 0.4 to 0.6 of the four highest measured constants, those of Nb₂O₅, SrTa₂O₆, LaLuO₃ and a bismuth borate.", "electronic_dielectric_constant": 4.29, "static_dielectric_constant": 14.0, "mean_born_charges_e": {"In": 3.1, "O": -2.07, "Sn": 3.93, "Zn": 2.13}}, "notes_on_the_results": {"remarks": ["1 of the 6 melts showed Bragg peaks at first, and ended amorphous only when cooled again, faster."]}, "run_times": ["r²SCAN+rVV10 relaxation, perturbation theory with a field and Allen–Feldman sums in our DFT code (100 atoms): 680 s on 16 vCPUs (AMD EPYC)."]}